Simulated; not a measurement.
{"formula": "V6WAl", "space_group": "Amm2", "property": "electric field gradients and quadrupole couplings", "method": {"name": "r²SCAN", "program": "dft", "known_error": "In our tests on 74 crystals, none a known magnet or with a U, 83 quadrupole couplings lay typically 10% from the measured ones, but small ones can be far off, and in four salts with nearly degenerate d orbitals Fe's Mössbauer splittings were mostly 1.6 to 3 times too large."}, "notes": ["The gradients are for atoms at rest. Vzz is the tensor's principal value of largest size. A coupling is the size of eQVzz/h, for the isotope's tabulated quadrupole moment Q (Stone, IAEA, INDC(NDS)-0833, 2021). A site's number counts its element's sites in the structure's order.", "Spin–orbit coupling is left out, which can move the gradients at and beside W. In our tests it moved some heavy elements' by next to nothing, and Bi's in Bi₂Se₃ by over half.", "We haven't compared a gradient at W with measurement, so the known error doesn't cover it.", "The gradients are those of the magnetic state, whose order, uneven filling of the orbitals or slight distortion can give a site a gradient or an asymmetry that the structure's symmetry forbids. Where it makes a site's atoms differ, the largest is given. An NQR line leaves out the hyperfine field of that order, which would split it."], "caution": "Some of these results are doubtful; see the notes after them.", "structure": {"cell": {"a": 4.228, "b": 6.063, "c": 8.588}, "sites": [["V", "2a", 0, 0, 0], ["V", "2b", 0.5, 0, 0.256], ["V", "4d", 0, 0.2286, 0.2575], ["V", "4e", 0.5, 0.2471, 0.0073], ["W", "2a", 0, 0, 0.5164], ["Al", "2b", 0.5, 0, 0.7571]], "relaxed_in": "r²SCAN", "starting_structure": "a calculated one from the Alexandria database"}, "values": {"sites": {"V1": {"Vzz_1e21_V_per_m2": -1.58, "asymmetry": 0.49, "isotope": "51V", "quadrupole_coupling_size_MHz": 1.99, "highest_NQR_line_MHz": 0.416}, "V2": {"Vzz_1e21_V_per_m2": 3.63, "asymmetry": 0.14, "isotope": "51V", "quadrupole_coupling_size_MHz": 4.57, "highest_NQR_line_MHz": 0.976}, "V3": {"Vzz_1e21_V_per_m2": -2.36, "asymmetry": 0.36, "isotope": "51V", "quadrupole_coupling_size_MHz": 2.96, "highest_NQR_line_MHz": 0.626}, "V4": {"Vzz_1e21_V_per_m2": 2.06, "asymmetry": 0.85, "isotope": "51V", "quadrupole_coupling_size_MHz": 2.6, "highest_NQR_line_MHz": 0.513}, "W": {"Vzz_1e21_V_per_m2": -8.66, "asymmetry": 0.44}, "Al": {"Vzz_1e21_V_per_m2": -0.64, "asymmetry": 0.47, "Vzz_axis": "along c", "isotope": "27Al", "quadrupole_coupling_size_MHz": 2.26, "highest_NQR_line_MHz": 0.652}}}, "ground_state": {"method": "r²SCAN", "program": "dft", "energy_above_hull_meV_per_atom": 48, "magnetic_order": "ferromagnetic", "kind_of_order_is_decided_in_this_method": false}, "notes_on_the_results": {"notes": ["By Löwdin's projections, Al's p orbital along the axis of Vzz holds 0.96 electrons, and the two across it 0.94 each on average. These counts move charge from anions to cations, so they compare only between sites with like neighbours, and to about 0.03 electron. In our tests an imbalance of under 0.2 electron followed the gradient poorly.", "At V1, V2, V3, V4 and W, a coarser mesh of k-points may change the gradient by up to a quarter, or by 0.04 × 10²¹ V/m² where it is small.", "Where the asymmetry is near 1, Vzz's sign and axis say little.", "The remaining notes are on the crystal's structure and ground state.", "The magnetic order is undecided, since the lowest states are too close to rank with confidence. DFT often gives a metal weak moments that the real one lacks, so this one's may not be real."]}, "run_times": {"this_property": ["r²SCAN single point with electric field gradients, 2 runs (8 atoms, spin-polarised): 2.5 min (1,728 k-points) and 5.0 min (3,840 k-points) on 16 vCPUs (AMD EPYC).", "r²SCAN single point (8 atoms, 768 k-points, spin-polarised): 98 s on 16 vCPUs (AMD EPYC).", "Together these used 2.4 vCPU-hours."]}}